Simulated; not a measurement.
{"formula": "Ba2ZnZrS5", "space_group": "Cmc2_1", "property": "relaxed structure and formation energy", "method": {"name": "r²SCAN+rVV10", "program": "dft", "known_error": "On compounds with a large volume per atom in our tests, it missed measured formation enthalpies by 0.06 eV per atom and volumes by 1.7% on average. Its competing phases and elements may have used any of our builds. Put on one zero, their energies agreed within 0.13 meV per atom in nine of ten, but about one magnetic run in fifty ended in another state."}, "notes": ["A learned potential took the relaxation's first steps, and DFT finished it. No distortion of lower symmetry was looked for, except any that an order of spins or orbitals brings, so the crystal may be unstable against one.", "The hull is built from a list of measured and predicted phases of these elements, in the same method. Most of those were relaxed by a learned potential and then loosely by DFT, which in a few left the potential's cell as it was.", "In our tests the cohesive energies of 22 transition metals missed by 0.4 eV per atom on average, and a compound carries its elements' errors in proportion.", "A label such as Ba1 counts that element's sites, in the structure's order.", "Our list of phases has no other structure of this formula, so none was compared.", "The gap in r²SCAN+rVV10 is typically 20 to 30% too narrow, by our tests."], "structure": {"cell": {"a": 3.963, "b": 17.829, "c": 12.6}, "sites": [["Ba", "4a", 0, 0.1123, 0], ["Ba", "4a", 0, 0.1271, 0.3777], ["Zn", "4a", 0, 0.4436, 0.2421], ["Zr", "4a", 0, 0.2084, 0.6739], ["S", "4a", 0, 0.0606, 0.6435], ["S", "4a", 0, 0.2885, 0.0398], ["S", "4a", 0, 0.307, 0.3119], ["S", "4a", 0, 0.3465, 0.6854], ["S", "4a", 0, 0.4991, 0.4026]], "relaxed_in": "r²SCAN+rVV10", "before_relaxation": {"source": "a calculated one from the Alexandria database", "space_group": "Cmc2_1", "cell": {"a": 4.001, "b": 18.188, "c": 12.724}, "sites": [["Ba", "4a", 0, 0.1136, 0], ["Ba", "4a", 0, 0.1255, 0.3788], ["Zn", "4a", 0, 0.4394, 0.2428], ["Zr", "4a", 0, 0.2098, 0.6739], ["S", "4a", 0, 0.0647, 0.6436], ["S", "4a", 0, 0.2877, 0.0403], ["S", "4a", 0, 0.305, 0.3116], ["S", "4a", 0, 0.3463, 0.6857], ["S", "4a", 0, 0.4972, 0.4018]]}}, "values": {"formation_energy_eV_per_atom": -1.947, "energy_above_hull_meV_per_atom": 24, "cohesive_energy_eV_per_atom": 5.0, "band_gap_eV": 1.22, "gap_is_direct": false, "least_direct_gap_eV": 1.28, "density_g_per_cm3": 4.41, "volume_Å3_per_atom": 24.73, "magnetic_order": "none", "dimensions_of_bonding": 3, "is_polar": true, "nearest_neighbours_Å": {"Zn–S": 2.25, "Zr–S": 2.47, "Ba–S": 3.04}, "neighbours": {"Ba1": "8 S at 3.06 to 3.57 Å", "Ba2": "8 S at 3.04 to 3.55 Å", "Zn": "4 S (1 at 2.25, 2 at 2.34 and 1 at 2.59 Å) [ZnS₄, with angles of 96, 99, 116 and 119°]", "Zr": "6 S at 2.47 to 2.66 Å [ZrS₆ octahedron, angles 82 to 99°]", "S1": "2 Zn at 2.34 Å (116° apart), 1 Zr at 2.66 Å and 2 Ba at 3.55 and 3.57 Å", "S2": "2 Zr at 2.60 Å (99° apart) and 3 Ba (1 at 3.18 and 2 at 3.22 Å)", "S3": "1 Zn at 2.59 Å, 2 Zr at 2.65 Å and 3 Ba (1 at 3.31 and 2 at 3.41 Å)", "S4": "1 Zr at 2.47 Å and 4 Ba (2 at 3.15 and 2 at 3.16 Å)", "S5": "1 Zn at 2.25 Å and 4 Ba (2 at 3.04 and 2 at 3.06 Å)"}, "shortest_distances_of_other_pairs_Å": {"Zn–Zr": 3.47, "Ba–Zn": 3.93, "Ba–Ba": 3.96, "Zn–Zn": 3.96, "Zr–Zr": 3.96}, "lowest_mixture_of_other_formulas": [{"formula": "BaZrS3", "space_group": "Pnma", "share_of_atoms": 0.476, "formation_energy_eV_per_atom": -2.162, "structure_is_from": "the Materials Project"}, {"formula": "Ba6Zn6ZrS14", "space_group": "I4/mcm", "share_of_atoms": 0.429, "formation_energy_eV_per_atom": -1.757, "structure_is_from": "the Materials Project"}, {"formula": "Ba2ZnS3", "space_group": "Pnma", "share_of_atoms": 0.095, "formation_energy_eV_per_atom": -1.981, "structure_is_from": "the Materials Project"}], "energy_above_that_mixture_meV_per_atom": 24}, "notes_on_the_results": {"notes": ["Through its 8 S, Ba1 shares faces with 3 Ba, edges with 3 Ba, 2 Zn and 3 Zr, and corners with 4 Ba, 2 Zn and 3 Zr. Through its 8 S, Ba2 shares faces with 3 Ba and 1 Zr, edges with 3 Ba and 2 Zr, and corners with 4 Ba, 5 Zn and 2 Zr. Through its 4 S, Zn shares edges with 2 Ba and 2 Zr, and corners with 7 Ba and 2 Zn (Zn–S–Zn 116°). Through its 6 S, Zr shares a face with 1 Ba, edges with 5 Ba, 2 Zn and 2 Zr, and corners with 5 Ba.", "The formation energy is relative to bcc Ba, hcp Zn, ω-Zr (lower in r²SCAN+rVV10 than its usual form) and orthorhombic S₈.", "No moments survive from a start with parallel spins.", "The band gap is indirect, from Γ to the zone-boundary point k = (0, 1, 0). The least direct gap lies at Γ. Here k is in the reciprocal axes of the conventional cell."]}, "run_times": {"relaxation_and_ground_state": ["The learned potential PET-MAD, first guess at the structure, which DFT may not use (18 atoms): 13 s on 4 vCPUs (AMD EPYC).", "r²SCAN+rVV10 single point (18 atoms, 20 k-points, spin-polarised): 31 s on 4 vCPUs (AMD EPYC).", "r²SCAN+rVV10 single point (18 atoms, 120 k-points): 18 s on 16 vCPUs (AMD EPYC).", "r²SCAN+rVV10 relaxation (18 atoms, 20 k-points, 6 steps): 9 s on 16 vCPUs (AMD EPYC).", "r²SCAN+rVV10 single point with band energies (18 atoms, 24 k-points, bands at 48 k-points): 24 s on 16 vCPUs (AMD EPYC).", "r²SCAN+rVV10 single point with band energies (18 atoms, 24 k-points, bands at 8 k-points): 25 s on 4 vCPUs (AMD EPYC).", "Together these used 18 vCPU-minutes."]}}